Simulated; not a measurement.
{"material": "amorphous Nb₅₅Si₄₅ oxide", "family": "optical oxide films and glasses", "design": {"base": "Nb", "second": "Si", "second_percent": 45, "third": null, "third_percent": 0, "fourth": null, "fourth_percent": 0}, "nominal_atomic_percent": {"Nb": 16.79, "O": 69.47, "Si": 13.74}, "method": "One cell of this glass, which learned potentials quenched from the melt and DFT then relaxed. One cell's values scatter about the glass's. Springs kept the hot anions from pairing. So fast a quench leaves more disorder than a real glass has, and the composition may really crystallise or unmix. VASP then calculated the cells in r²SCAN+rVV10 at one k-point, without spin. A cell counts as relaxed if no force is over 0.15 eV/Å. A learned potential proposes how the ions follow a strain or a field, and directions in which it slides are pinned. That can leave one cell's modulus a fifth too high. The moduli are Voigt's averages, an upper bound. Neighbours are counted within 1.32 times the cation's usual distance to its three nearest anions, and their means are over the cations. The mean bond length averages each kind of bond's median. The formation energy is from the elements' crystals and molecules, whose runs had their own cutoff and k-meshes, with no correction. The electrons' responses are plain r²SCAN's. The spectrum is of independent electrons on a finer mesh, with the empty bands raised by HSE06's shift. Tauc's line is fitted where α is 30,000 to 200,000 per cm, and no gap is given where it ends well below the cells' lowest transitions. The index is at 633 nm, from ε∞ in a finite field, with that spectrum's dispersion.", "check_against_measurements": {"summary": "Against measurements on dense films and bulk glasses of oxides and oxynitrides, this method's mean error, and its root-mean-square error in a change, were: density 1% low and 5% (45 cases); Young's modulus 18% low and 21% (29 cases); index 1% high and 3% (34 cases); dielectric constant κ 3% low and 37% (76 cases); Tauc gap 13% low and 23% (31 cases, and 1 with no value). Over amorphous materials of all sorts, they were 1% high and 2% for 50 bond lengths, and 1% high and 13% for 53 coordination numbers. No formation energy or thermal conductivity was compared.", "properties": {"density": {"bar": "met", "least_change_taken_as_resolved": "12%"}, "Young's modulus": {"bar": "missed, with an error in a change of 21% (23% among films), against a bar of 11% and 64% for predicting no change", "least_change_taken_as_resolved": "26%"}, "refractive index": {"bar": "missed, with an error in a change of 4.1% among films, against a bar of 3.5% and 19% for predicting no change", "least_change_taken_as_resolved": "7%"}, "dielectric constant κ": {"bar": "missed, with an error in a change of 37% (45% among films), against a bar of 15% and 90% for predicting no change", "least_change_taken_as_resolved": "57%"}, "Tauc gap": {"bar": "missed, with an error in a change of 23%, against a bar of 9% and 39% for predicting no change", "least_change_taken_as_resolved": "26%"}, "mean bond length": {"bar": "missed, with an error in a change of 2.7% among films, against a bar of 2% and 22% for predicting no change", "least_change_taken_as_resolved": "4%"}, "mean coordination number": {"bar": "missed, with an error in a change of 13% (15% among films), against a bar of 10% and 69% for predicting no change", "least_change_taken_as_resolved": "17%"}}}, "atoms_in_the_cell": {"Nb": 18, "O": 71, "Si": 13}, "density_g_per_cm3": 3.363, "youngs_modulus_gpa": 54.831, "mean_coordination": 4.742, "mean_bond_length_angstrom": 1.821, "formation_energy_ev_per_atom": -2.869, "static_dielectric_constant": 12.905, "refractive_index": 1.857, "tauc_gap_ev": 4.456, "bulk_modulus_gpa": 29.834, "shear_modulus_gpa": 22.967, "electronic_dielectric_constant": 3.31, "hse06_gap_between_levels_at_gamma_ev": 4.218, "failures": [], "structure_from_the_learned_potential": {"cubic_cell_side_angstrom": 11.724, "positions_angstrom": {"Nb": [[7.226, 7.363, 6.864], [2.408, 3.015, 2.105], [2.099, 6.535, 7.243], [8.597, 10.493, 6.929], [0.013, 11.536, 5.457], [3.822, 6.057, 0.061], [10.326, 11.621, 1.861], [7.546, 2.03, 0.761], [5.357, 10.398, 7.374], [5.856, 9.434, 4.337], [0.815, 3.328, 6.213], [3.962, 3.033, 11.065], [0.839, 11.179, 11.69], [9.296, 4.669, 5.36], [3.991, 2.024, 7.777], [7.351, 6.897, 10.995], [2.808, 9.005, 9.664], [2.821, 0.016, 3.121]], "O": [[3.626, 6.337, 4.144], [4.549, 9.785, 5.824], [1.247, 5.943, 11.487], [7.651, 8.491, 0.239], [3.697, 4.362, 1.022], [2.421, 10.466, 10.762], [11.024, 11.548, 3.515], [8.953, 7.612, 2.25], [8.855, 6.153, 6.261], [3.634, 7.622, 10.575], [6.901, 9.197, 2.753], [1.166, 6.044, 8.8], [2.136, 10.905, 1.682], [5.681, 6.263, 11.684], [1.632, 1.569, 2.926], [4.301, 8.735, 3.362], [2.502, 2.232, 6.798], [9.624, 5.474, 3.611], [11.212, 6.405, 1.689], [6.484, 5.634, 7.226], [9.078, 1.272, 1.748], [7.744, 3.901, 4.581], [10.881, 4.344, 0.016], [0.247, 9.629, 5.336], [2.525, 2.252, 0.293], [5.573, 4.679, 3.234], [1.002, 4.241, 1.848], [3.592, 1.795, 9.577], [0.041, 11.61, 9.999], [8.996, 10.258, 1.725], [7.499, 3.622, 1.864], [3.961, 6.157, 7.489], [7.481, 7.166, 9.274], [2.01, 4.793, 6.377], [3.709, 4.769, 10.303], [11.245, 4.347, 5.341], [11.719, 3.305, 7.876], [8.715, 8.656, 6.843], [4.887, 11.343, 3.51], [11.723, 0.875, 0.872], [3.101, 3.815, 3.691], [1.759, 8.153, 3.561], [9.287, 3.373, 6.865], [10.721, 6.412, 10.183], [5.628, 2.665, 11.599], [3.261, 7.01, 1.624], [4.022, 1.552, 2.35], [9.693, 4.059, 9.362], [4.886, 0.596, 7.06], [7.105, 11.073, 7.944], [6.227, 2.075, 3.617], [8.234, 2.059, 10.918], [0.231, 11.704, 7.361], [9.8, 10.671, 8.419], [8.567, 5.503, 11.296], [1.969, 11.379, 4.682], [4.972, 3.628, 7.978], [10.936, 7.731, 3.949], [4.723, 4.434, 5.628], [10.1, 1.488, 8.636], [11.346, 10.101, 0.704], [0.997, 7.193, 5.867], [0.994, 8.282, 10.198], [0.334, 1.719, 5.309], [7.043, 10.426, 5.447], [9.796, 11.445, 5.824], [6.499, 7.766, 5.176], [4.196, 10.116, 8.806], [6.389, 0.574, 1.439], [2.375, 8.333, 7.929], [6.087, 8.574, 7.648]], "Si": [[10.18, 6.786, 2.893], [10.117, 3.03, 8.196], [9.956, 5.023, 10.598], [5.495, 0.938, 2.727], [0.568, 8.203, 4.669], [10.928, 0.088, 8.637], [0.584, 6.744, 10.162], [8.139, 8.915, 1.761], [0.21, 5.233, 0.874], [6.784, 3.596, 3.326], [3.22, 7.579, 3.164], [5.024, 5.0, 7.101], [4.252, 4.852, 4.154]]}}, "structure_relaxed_by_dft": {"cubic_cell_side_angstrom": 11.615, "positions_angstrom": {"Nb": [[7.218, 7.221, 6.862], [2.308, 2.905, 2.125], [2.189, 6.501, 7.142], [8.557, 10.369, 7.181], [11.564, 11.404, 5.483], [3.672, 5.904, 0.021], [10.237, 0.029, 1.85], [7.414, 1.982, 0.702], [5.34, 10.23, 7.324], [5.889, 9.329, 4.36], [0.796, 3.343, 6.079], [3.791, 2.849, 10.932], [1.023, 11.516, 0.06], [9.234, 4.677, 5.156], [3.891, 1.933, 7.64], [7.191, 6.797, 10.955], [2.749, 8.962, 9.635], [2.84, 11.603, 3.286]], "O": [[3.587, 6.296, 4.243], [4.496, 9.589, 5.757], [1.271, 5.833, 11.304], [7.367, 8.431, 0.267], [3.542, 4.123, 0.968], [2.371, 10.447, 10.685], [10.816, 11.414, 3.547], [8.946, 7.686, 2.111], [8.866, 6.163, 6.091], [3.54, 7.53, 10.56], [7.038, 9.334, 2.831], [1.205, 5.967, 8.655], [2.204, 10.897, 1.766], [5.54, 6.041, 11.557], [1.617, 1.519, 3.102], [4.47, 8.537, 3.245], [2.484, 2.189, 6.559], [9.514, 5.46, 3.393], [11.104, 6.359, 1.492], [6.54, 5.451, 7.158], [8.892, 1.33, 1.807], [7.637, 3.973, 4.418], [10.784, 4.235, 11.486], [0.172, 9.504, 5.309], [2.409, 1.905, 0.339], [5.408, 4.625, 3.127], [0.911, 4.122, 1.783], [3.344, 1.7, 9.407], [0.171, 0.306, 9.997], [8.97, 10.266, 1.361], [7.336, 3.66, 1.686], [4.029, 6.044, 7.451], [7.345, 7.029, 9.226], [2.043, 4.738, 6.305], [3.561, 4.601, 10.179], [11.185, 4.353, 5.111], [11.586, 3.405, 7.747], [8.674, 8.534, 7.08], [4.917, 11.234, 3.576], [11.573, 1.178, 1.057], [2.951, 3.814, 3.679], [1.88, 8.224, 3.552], [9.197, 3.378, 6.648], [10.612, 6.348, 10.009], [5.486, 2.519, 11.362], [3.21, 6.772, 1.678], [3.972, 1.542, 2.437], [9.449, 4.082, 9.167], [4.825, 0.518, 6.96], [7.009, 10.91, 8.117], [6.262, 2.056, 3.489], [8.17, 1.972, 10.78], [0.277, 11.558, 7.382], [9.792, 10.619, 8.623], [8.492, 5.486, 11.247], [1.929, 11.234, 4.813], [4.93, 3.49, 7.936], [10.954, 7.622, 3.788], [4.729, 4.302, 5.57], [9.982, 1.539, 8.465], [11.44, 10.337, 0.676], [1.061, 7.115, 5.766], [0.955, 8.21, 10.069], [0.196, 1.687, 5.311], [6.955, 10.266, 5.657], [9.651, 11.297, 5.964], [6.542, 7.647, 5.145], [4.178, 9.996, 8.774], [6.257, 0.499, 1.356], [2.402, 8.267, 7.867], [5.974, 8.38, 7.583]], "Si": [[10.118, 6.774, 2.718], [9.98, 3.077, 8.016], [9.81, 4.985, 10.428], [5.46, 0.9, 2.692], [0.622, 8.139, 4.592], [10.897, 0.206, 8.657], [0.584, 6.663, 9.987], [8.088, 8.974, 1.654], [0.19, 5.123, 0.767], [6.685, 3.614, 3.176], [3.269, 7.483, 3.158], [5.054, 4.855, 7.05], [4.159, 4.785, 4.148]]}}, "run_times": ["melt and quench on the learned potential PET-MAD-S 1.6 (with VASP's single points, to correct its pressure), 6 runs (98 to 102 atoms): 6,910 to 10,457 s each on 4 vCPUs (AMD EPYC, Intel Xeon).", "r²SCAN+rVV10 relaxation in VASP, 6 runs (98 to 102 atoms): 348 to 1,900 s each on 16 vCPUs (AMD EPYC).", "r²SCAN response to a field in VASP, 4 runs (98 to 102 atoms): 1,791 to 2,999 s each on 16 vCPUs (AMD EPYC, Intel Xeon).", "r²SCAN response to a field in VASP (again, by damped steps, as the Born charges had missed their sum rule), 2 runs (98 atoms): 3,100 to 5,458 s each on 16 vCPUs (AMD EPYC).", "r²SCAN+rVV10 force constants in VASP, 4 runs (98 to 102 atoms): 551 to 763 s each on 16 vCPUs (AMD EPYC).", "r²SCAN+rVV10 elastic constants in VASP, 6 runs (98 to 102 atoms): 782 to 1,632 s each on 16 vCPUs (AMD EPYC, Intel Xeon).", "HSE06 levels in VASP, 4 runs (98 to 102 atoms): 218 to 357 s each on 16 vCPUs (AMD EPYC, Intel Xeon).", "r²SCAN optical spectrum in VASP, 4 runs (98 to 102 atoms): 729 to 1,214 s each on 16 vCPUs (AMD EPYC, Intel Xeon)."]}